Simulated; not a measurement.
{"formula": "BeSe", "space_group": "F-43m", "property": "an insulator's quasiparticle gap, as photoemission measures it", "method": {"name": "G₀W₀, starting from the crystal as relaxed in r²SCAN", "program": "dft", "settings": {"start": "HSE06"}, "as_run": ["G₀W₀ from HSE06, by the DFT code, on the structure that r²SCAN relaxed in the DFT code, with the screening's full dependence on frequency and without spin–orbit coupling or phonons."], "by_quantity": ["band gap, least direct gap: G₀W₀ from HSE06"], "in_general": "One step of many-body perturbation theory corrects a starting functional's band edges for screened exchange and correlation. Excitons, phonons and spin–orbit coupling, which usually lower absorption edges, are left out. Started from r²SCAN it averaged 0.1 eV above 24 simple solids' measured gaps, and started from HSE06 0.3, scattering by 0.2. From r²SCAN, shallow filled d levels left gaps too narrow, by 1.4 eV in CuCl and 0.5 in ZnO, probably partly because our basis is incomplete. The DFT code calculates the quasiparticle levels. Our own scripts extrapolate them in plane waves and k-points, interpolate the corrections onto the crystal's denser bands, and for heavy atoms may estimate spin–orbit coupling from its effect in r²SCAN."}, "notes": ["G₀W₀ from HSE06, by the DFT code, on the structure that r²SCAN relaxed in the DFT code, with the screening's full dependence on frequency and without spin–orbit coupling or phonons."], "values": {"band_gap_by_G₀W₀_from_HSE06_in_eV": 4.42, "least_direct_gap_by_G₀W₀_from_HSE06_in_eV": 6.2, "excess_of_the_least_direct_gap_over_the_band_gap_by_G₀W₀_from_HSE06_in_eV": 1.78}, "structure": {"cell": {"a": 5.163}, "sites": [["Be", "4a", 0, 0, 0], ["Se", "4c", 0.25, 0.25, 0.25]], "relaxed_in": "r²SCAN", "starting_structure": "a calculated one from the Materials Project"}, "notes_on_the_results": {"notes": ["Band gap by G₀W₀: 4.42 eV, indirect, from Γ to X. The least direct gap is 6.20 eV, at Γ.", "In HSE06, G₀W₀'s two edge states lie 3.49 eV apart. With bare exact exchange in place of HSE06's exchange and correlation they would lie 9.2 eV apart, so screening takes back 4.8 eV. The quasiparticles' weights Z are 0.82 at the top and 0.84 at the bottom.", "Convergence: 128 k-points, with the screening and the empty bands cut off at 100 eV, give an unconverged 4.04 eV. Extrapolating the mesh, from 64 and 128 points, changes that by +0.05 eV. Extrapolating the basis, by runs with harder PAW files and cutoffs of up to 600 eV on a coarser mesh, from r²SCAN, changes it by +0.33 eV. The numerical error is about ±0.07 eV, mostly from the basis.", "Spin–orbit coupling narrows r²SCAN's gap by 0.14 eV."], "on_the_method": {"caveats": ["The numerical error is about ±0.07 eV, mostly from the basis."], "uncertainty_of_the_calculation": {"band gap": "0.07 eV"}}}, "run_times": {"this_calculation": ["G₀W₀@HSE06 quasiparticle energies with their ground state, 2 runs (2 atoms, 87 bands, 100 eV screening cutoff): 16 s (128 k-points) and 39 s (4×4×4 k-mesh) on 4 vCPUs.", "G₀W₀@r²SCAN quasiparticle energies with their ground state, 4 runs (2 atoms, 16 k-points): from 2 s (87 bands, 100 eV screening cutoff) to 84 s (1,158 bands, 600 eV screening cutoff) on 4 vCPUs, summing to 3.1 min.", "r²SCAN single point with band energies (2 atoms, 7×7×7 k-mesh, bands at 9 k-points): 1 s on 4 vCPUs (AMD EPYC).", "r²SCAN+SOC single point with band energies (2 atoms, 7×7×7 k-mesh, with a search for the band edges over many further k-points): 14 s on 4 vCPUs (Intel Xeon).", "Together these used 17 vCPU-minutes."]}}